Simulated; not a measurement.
{"formula": "W2Co21B6", "space_group": "Fm-3m", "property": "plasma frequency and Fermi velocity", "method": {"name": "r²SCAN", "program": "The DFT code and BoltzTraP2 26.3.1", "known_error": "In our tests on 28 metals, its plasma frequencies missed the measured ones by 13% in the median and were mostly too high, most of all in the magnets Fe and FeSn, at 1.7 and 2.6 times the measured."}, "notes": ["BoltzTraP2 interpolated the bands from 195 irreducible k-points. The sums over the Fermi surface are at 300 K, without spin–orbit coupling. The plasma frequency is Drude's, unscreened. All electrons are taken to have one mean free path λ, which isn't calculated. Correlations that make electrons heavier are left out.", "These are the figures of the magnetic order that is given, and can change much with that order.", "The remaining notes are on the crystal's structure and ground state.", "r²SCAN puts the magnetic metals Cr, Fe and Co too low in energy beside many of their compounds, so one that has been made can seem unstable, most of all where that element is among its competing phases.", "r²SCAN can give a metal moments that are too large, or that the real one lacks, and can choose the wrong order."], "structure": {"cell": {"a": 10.405}, "sites": [["W", "8c", 0.25, 0.25, 0.25], ["Co", "4a", 0, 0, 0], ["Co", "32f", 0.3822, 0.3822, 0.3822], ["Co", "48h", 0, 0.1713, 0.1713], ["B", "24e", 0.275, 0, 0]], "relaxed_in": "r²SCAN", "starting_structure": "a measured one from the Crystallography Open Database"}, "values": {"plasma_frequency_eV": 2.44, "rms_fermi_velocity_1e5_m_per_s": 1.69, "resistivity_times_mean_free_path_1e-16_ohm_m2": 18.5, "spin_polarisation_of_current_percent": 57}, "ground_state": {"method": "r²SCAN", "program": "dft", "energy_above_hull_meV_per_atom": 23, "magnetic_order": "ferromagnetic"}, "notes_on_the_results": {"notes": ["The mean plasma frequency is 2.16 eV for the majority spin and 1.13 eV for the minority spin, which add in squares. In these sums the two spins have 0.21 and 0.55 states per eV and atom, with root-mean-square velocities of 2.84 and 0.93 × 10⁵ m/s. With one relaxation time, the current's spin polarisation is 57%, in favour of the majority spin."]}, "run_times": {"this_property": ["r²SCAN single point with band energies, 10 runs (29 atoms, 7×7×7 k-mesh, spin-polarised): from 28 s (bands at 20 k-points) to 2.1 min (bands at 160 k-points) on 16 vCPUs, summing to 11 min.", "BoltzTraP2, band interpolation and Boltzmann transport, 4 runs (29 atoms, 26 bands): from 8 s (73 irreducible k-points) to 10 s (195 irreducible k-points) on 4 vCPUs (AMD EPYC), summing to 36 s.", "Together these used 3.1 vCPU-hours."]}}